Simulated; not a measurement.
{"formula": "Ba3O2F", "space_group": "Immm", "property": "optical response and colour of a metal", "method": {"name": "r²SCAN", "program": "dft", "known_error": "In our tests on 21 metals, its reflectance near 633 nm missed the measured one by 4 percentage points in the median, but by 19 to 28 in copper, TiN and AuAl₂, and in an earlier test by 38 in VN."}, "notes": ["The spectrum is that of independent particles, without local fields or spin–orbit coupling. The free electrons' damping isn't calculated, but taken as 0.1 eV. The transitions between bands are smeared by 0.1 eV, and their lifetimes, which would smooth peaks and dips, are left out.", "A reflectance is a flat surface's at normal incidence, and the colour is that of its mirror reflection in daylight. They and ε are means over polarisations. The film is free-standing and has that mean ε, and the sunlight is AM1.5G. The sphere is far smaller than the wavelength, and a value for a range is a mean over photon energy. The dip is the lowest clear local minimum from 390 to 750 nm, and its place is only rough.", "The lowest plasmon is taken as the first energy at which ε₁ rises through zero with an ε₂ under 2, or under 5 if that zero is sharp. The strongest peak of energy loss can lie far higher."], "values": {"unscreened_plasma_energy_of_free_electrons_eV": 3.94, "least_unscreened_plasma_energy_over_polarisations_eV": 3.86, "polarisation_of_plasmon_and_onset": "none, as they are those of the mean ε", "lowest_plasmon_eV": 2.13, "interband_onset_eV": null, "width_of_clear_window_above_plasmon_eV": 2.37, "reflectance_percent": {"450 nm": 2, "550 nm": 5, "633 nm": 67, "650 nm": 72}, "permittivity_at_633_nm": {"ε1": -0.74, "ε2": 0.31}, "dip_in_reflectance": {"wavelength_nm": 500, "reflectance_percent": 0}, "interband_ε2": {"0.5 eV": 2.2, "0.75 eV": 0.86, "1 eV": 0.53, "1.25 eV": 0.41, "1.5 eV": 0.3, "2 eV": 0.1, "3 eV": 0.15, "5 eV": 1.6}, "plasmonic_quality_−ε1/ε2_at_633_nm": 2.4, "colour_CIELAB": {"L*": 50, "a*": 59, "b*": 63, "C*": 86}, "sunlight_absorbed_by_an_opaque_piece_percent": 42, "daylight_through_a_10_nm_film_percent": 97, "width_of_hyperbolic_range_eV": 0.0, "absorption_of_a_small_sphere_in_water_um2_per_um3": {"400 to 700 nm": 4.9, "700 to 1350 nm": 56}, "mean_interband_ε2_from_800_to_2500_nm": 0.7}, "structure": {"cell": {"a": 3.891, "b": 5.548, "c": 11.762}, "sites": [["Ba", "2a", 0, 0, 0], ["Ba", "4i", 0, 0, 0.3231], ["O", "4j", 0.5, 0, 0.1675], ["F", "2d", 0.5, 0, 0.5]], "relaxed_in": "r²SCAN", "starting_structure": "a calculated one from the Alexandria database"}, "ground_state": {"method": "r²SCAN", "program": "dft", "energy_above_hull_meV_per_atom": 84, "magnetic_order": "none"}, "notes_on_the_results": {"notes": ["The free electrons' plasma energy is 3.94 eV (3.9 along a, 4.0 along b and 3.9 along c). With the transitions between bands, the lowest plasmon lies at 2.13 eV, where the mean ε₁ rises through zero and ε₂, with the free electrons' part, is 0.25. By axis, the lowest plasmons are: 2.13 eV along a, 2.14 eV along b and 2.13 eV along c.", "Up to 8 eV, the mean ε₂ of the transitions between bands has a local peak of 2.3 at 6.2 eV. It is already over 1 at 0.3 eV, the lowest energy that is looked at, so no onset is given. But it falls under 1 higher up. Counting only energies below 5 eV, it stays there longest from 0.70 eV, and that stretch ends at 4.50 eV. It stays under 1 from the plasmon up to 4.50 eV, which is a clear window of 2.37 eV.", "At 633 nm, depending on the polarisation, it reflects 69% along a, 64% along b and 68% along c, a contrast of 5 points.", "Between 0.5 and 5 eV, a small sphere of it in water absorbs with its most prominent peak at 1.54 eV, where its cross-section for each volume is 231 μm² per μm³ and ε is −3.5 + 0.63i for the polarisation that absorbs most. The sphere's plasmon needs ε₁ near −3.5 and a small ε₂."]}, "run_times": {"this_property": ["r²SCAN single point with independent-particle optics (6 atoms, 480 k-points, 240-point k-mesh for the optics, 78 bands, k·p interpolation between the k-points): 70 s on 4 vCPUs (Intel Xeon)."]}}